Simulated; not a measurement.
{"material": "amorphous La₀.₉Zr₀.₁O₁.₅₅ on 4H-SiC", "family": "amorphous insulators on GaN and silicon carbide", "design": {"channel": "4H-SiC", "host": "La", "guest": "Zr", "share": 0.1, "nitrogen": 0}, "what": "one cell of amorphous La₀.₉Zr₀.₁O₁.₅₅", "formula": "La32Zr4O56", "method": "Quenched from the melt with the learned potential PET-MAD, which also gave the vibrations, and relaxed with its cell in r²SCAN (our DFT code). The gap with vibrations is from one snapshot, so its difference from the gap at rest is noisy. A gap is at Γ. It passes over one filled level for every 20 anions, and up to as many empty ones that are spread over fewer than ten atoms. The optical permittivity is from r²SCAN in VASP.", "check_against_measurements": {"summary": "Barriers for holes were compared with 18 photoemission values from three groups, mostly of simple oxides on GaN. A change of insulator within one group's values was 0.63 eV off, against 1.03 eV for predicting no change, but among the metal oxides alone it was hardly better than predicting no change. Barriers for electrons failed the same check (1.6 eV off, no better than no change), and oxynitrides, the interface's own dipole and the other properties are unchecked.", "properties": {"barrier for holes": {"bar": "missed, with an error in a change of 0.63 eV, where 0.5 was allowed and predicting no change gives 1.03", "least_change_taken_as_resolved": "0.65 eV"}}, "failed": {"barrier for electrons": "an error in a change of 1.63 eV, against a bar of 0.50 and 1.60 for predicting no change"}}, "known_limit": "Against 12 measured cases on GaN and SiC, ten of this method's conduction edges were within about 0.8 eV, as often high as low. MgO's was about 3 eV too low, and that of an oxide of Al and Ti 1.5 eV too high. So a change in the barrier for electrons between insulators was no better than predicting none.", "caveats": ["By our own rule, a cell is partly crystallised if its cations' strongest Bragg peak is over half a perfect crystal's. Glassy ones have 0.15 to 0.4 of it, and some lie between.", "The hybrid's gaps of these glasses can miss those of real films by about 2 eV either way. Silica's is 9.9 eV against a measured 8.9 (Afanas'ev and Stesmans, 2000), and MgO's barriers on GaN are 2.3 eV for holes and 0.1 for electrons, against a measured 1.2 and 2.8 (Supardan and colleagues, 2019)."], "quench_ps": 13.8, "partly_crystallised": false, "density_g_cm3": 5.834, "optical_permittivity_zz": 4.12, "gap_ev": {"r2scan": 3.735, "hse06": 4.736, "dielectric_dependent_pbe0": 5.413, "dielectric_dependent_pbe0_with_vibrations": 4.994}, "cations": {"La": {"anions_around": 6.188, "median_bond_angstrom": 2.446}, "Zr": {"anions_around": 6.0, "median_bond_angstrom": 2.118}}, "largest_force_left_ev_angstrom": 0.027, "structure_from_learned_potential": {"lattice_angstrom": [[11.727, 0.0, 0.0], [0.0, 11.727, 0.0], [0.0, 0.0, 11.727]], "sites_fractional": [["O", 0.7082, 0.6317, 0.0364], ["La", 0.1451, 0.6804, 0.5395], ["O", 0.4568, 0.8999, 0.998], ["O", 0.9559, 0.5869, 0.5388], ["O", 0.6256, 0.2194, 0.439], ["O", 0.5887, 0.1424, 0.2048], ["O", 0.5167, 0.3668, 0.0427], ["La", 0.782, 0.65, 0.4204], ["La", 0.7615, 0.7888, 0.1656], ["La", 0.2874, 0.7281, 0.8573], ["O", 0.4641, 0.1266, 0.0081], ["O", 0.196, 0.4217, 0.5756], ["Zr", 0.6564, 0.1762, 0.6087], ["La", 0.864, 0.6873, 0.7102], ["O", 0.2982, 0.5428, 0.7857], ["O", 0.4922, 0.3992, 0.7836], ["O", 0.3452, 0.6322, 0.509], ["La", 0.5608, 0.5354, 0.1491], ["O", 0.949, 0.8687, 0.0997], ["La", 0.0515, 0.7821, 0.2554], ["Zr", 0.6191, 0.4041, 0.4486], ["O", 0.592, 0.9119, 0.2229], ["O", 0.6969, 0.8933, 0.008], ["O", 0.288, 0.3959, 0.1355], ["O", 0.8894, 0.623, 0.2256], ["La", 0.2156, 0.0046, 0.414], ["O", 0.7819, 0.4223, 0.3728], ["O", 0.1866, 0.7724, 0.0403], ["La", 0.8825, 0.9652, 0.4616], ["O", 0.4699, 0.8966, 0.4857], ["La", 0.3637, 0.2842, 0.6497], ["La", 0.0448, 0.8614, 0.9223], ["La", 0.8779, 0.5094, 0.0291], ["O", 0.1438, 0.6038, 0.3475], ["O", 0.8714, 0.8264, 0.3342], ["O", 0.603, 0.9467, 0.7975], ["La", 0.5536, 0.0358, 0.371], ["O", 0.6976, 0.0222, 0.5433], ["La", 0.8365, 0.3683, 0.7444], ["O", 0.0963, 0.8431, 0.4508], ["O", 0.3014, 0.7991, 0.2519], ["La", 0.0804, 0.262, 0.5167], ["O", 0.0736, 0.517, 0.1236], ["O", 0.6936, 0.3518, 0.6053], ["La", 0.7485, 0.2552, 0.2426], ["O", 0.6346, 0.6744, 0.281], ["La", 0.9749, 0.0694, 0.147], ["O", 0.8336, 0.0912, 0.2949], ["O", 0.5103, 0.1511, 0.6861], ["O", 0.4086, 0.6127, 0.0032], ["O", 0.1294, 0.3436, 0.3161], ["La", 0.5864, 0.7533, 0.9127], ["La", 0.9815, 0.4816, 0.3221], ["O", 0.9766, 0.0525, 0.9386], ["O", 0.2237, 0.9715, 0.8908], ["O", 0.1113, 0.7028, 0.7524], ["O", 0.6619, 0.6744, 0.743], ["La", 0.2919, 0.943, 0.12], ["Zr", 0.5869, 0.0125, 0.0785], ["O", 0.5612, 0.3778, 0.2817], ["O", 0.9269, 0.5304, 0.8326], ["La", 0.2539, 0.6176, 0.1478], ["O", 0.4544, 0.4026, 0.5182], ["La", 0.4557, 0.7354, 0.3656], ["O", 0.8811, 0.844, 0.8151], ["La", 0.7879, 0.0124, 0.8635], ["Zr", 0.1204, 0.3465, 0.1248], ["O", 0.1401, 0.3737, 0.9387], ["La", 0.4234, 0.2449, 0.1801], ["O", 0.4038, 0.5714, 0.2677], ["La", 0.4106, 0.0262, 0.8378], ["La", 0.4867, 0.5667, 0.6639], ["O", 0.3114, 0.2178, 0.829], ["O", 0.0382, 0.0861, 0.4581], ["La", 0.1244, 0.1758, 0.8783], ["O", 0.0223, 0.2958, 0.7155], ["O", 0.1216, 0.9727, 0.2348], ["O", 0.6126, 0.5748, 0.5015], ["O", 0.249, 0.1692, 0.5346], ["O", 0.3641, 0.0697, 0.2773], ["La", 0.6038, 0.8521, 0.6301], ["O", 0.7694, 0.3736, 0.9282], ["O", 0.1397, 0.1777, 0.0812], ["O", 0.7104, 0.1232, 0.012], ["La", 0.6074, 0.266, 0.9049], ["La", 0.3533, 0.4171, 0.9301], ["La", 0.299, 0.4632, 0.4005], ["O", 0.7861, 0.796, 0.5585], ["O", 0.7575, 0.1824, 0.7507], ["O", 0.934, 0.3315, 0.1571], ["O", 0.4424, 0.7632, 0.7532], ["La", 0.1113, 0.4834, 0.7586]]}, "structure_after_r2scan": {"lattice_angstrom": [[11.654, -0.211, -0.0], [-0.211, 12.042, 0.103], [-0.0, 0.103, 11.578]], "sites_fractional": [["O", 0.7044, 0.6291, 0.0498], ["La", 0.1627, 0.672, 0.5349], ["O", 0.4606, 0.9008, 0.0057], ["O", 0.9642, 0.584, 0.5293], ["O", 0.5374, 0.2067, 0.5106], ["O", 0.5822, 0.1481, 0.211], ["O", 0.5197, 0.3655, 0.0571], ["La", 0.7863, 0.6413, 0.4284], ["La", 0.7627, 0.7868, 0.1683], ["La", 0.2825, 0.7248, 0.8426], ["O", 0.4648, 0.1178, 0.0099], ["O", 0.1998, 0.4124, 0.568], ["Zr", 0.6496, 0.1447, 0.6379], ["La", 0.8707, 0.696, 0.7089], ["O", 0.3, 0.5469, 0.7705], ["O", 0.5119, 0.4115, 0.7885], ["O", 0.3698, 0.639, 0.5063], ["La", 0.5794, 0.511, 0.1886], ["O", 0.9504, 0.8639, 0.0924], ["La", 0.0552, 0.7777, 0.2563], ["Zr", 0.6151, 0.3689, 0.4602], ["O", 0.5871, 0.9142, 0.2355], ["O", 0.6903, 0.8951, 0.0093], ["O", 0.2882, 0.4074, 0.1281], ["O", 0.8917, 0.6237, 0.2383], ["La", 0.2151, 0.0002, 0.4222], ["O", 0.7194, 0.4067, 0.3173], ["O", 0.1877, 0.77, 0.0208], ["La", 0.8696, 0.9706, 0.4488], ["O", 0.4522, 0.9036, 0.4852], ["La", 0.3773, 0.2748, 0.643], ["La", 0.0493, 0.8709, 0.9161], ["La", 0.8789, 0.5115, 0.0218], ["O", 0.1543, 0.6011, 0.3425], ["O", 0.8774, 0.8304, 0.3288], ["O", 0.6265, 0.9888, 0.7519], ["La", 0.5356, 0.0507, 0.3798], ["O", 0.6882, 0.023, 0.5251], ["La", 0.8264, 0.3664, 0.7336], ["O", 0.1162, 0.8299, 0.4501], ["O", 0.2971, 0.7967, 0.2376], ["La", 0.0851, 0.2553, 0.513], ["O", 0.0749, 0.5238, 0.1227], ["O", 0.7365, 0.2877, 0.5653], ["La", 0.7601, 0.2464, 0.1884], ["O", 0.6375, 0.6762, 0.302], ["La", 0.9866, 0.0624, 0.1486], ["O", 0.839, 0.0979, 0.2777], ["O", 0.5133, 0.1703, 0.7427], ["O", 0.4044, 0.6251, 0.98], ["O", 0.1338, 0.3474, 0.3137], ["La", 0.5759, 0.7411, 0.9292], ["La", 0.9925, 0.4836, 0.3215], ["O", 0.982, 0.0565, 0.9396], ["O", 0.225, 0.9883, 0.8949], ["O", 0.1031, 0.7026, 0.7415], ["O", 0.6514, 0.6914, 0.7509], ["La", 0.2906, 0.9453, 0.113], ["Zr", 0.5854, 0.0113, 0.0896], ["O", 0.4862, 0.3621, 0.3159], ["O", 0.9178, 0.5301, 0.8184], ["La", 0.2586, 0.6218, 0.1383], ["O", 0.4616, 0.4195, 0.5334], ["La", 0.4546, 0.7545, 0.3495], ["O", 0.8879, 0.8562, 0.8021], ["La", 0.7928, 0.0136, 0.8733], ["Zr", 0.1199, 0.3552, 0.118], ["O", 0.1303, 0.3829, 0.9352], ["La", 0.4042, 0.2407, 0.1756], ["O", 0.4144, 0.5842, 0.2573], ["La", 0.4173, 0.0133, 0.8364], ["La", 0.5016, 0.5607, 0.6602], ["O", 0.3047, 0.2537, 0.8298], ["O", 0.0355, 0.0767, 0.4604], ["La", 0.1274, 0.1868, 0.8763], ["O", 0.0114, 0.301, 0.7082], ["O", 0.1239, 0.9659, 0.2362], ["O", 0.6708, 0.5125, 0.5439], ["O", 0.2454, 0.1604, 0.5465], ["O", 0.3535, 0.0648, 0.2747], ["La", 0.5974, 0.8511, 0.6264], ["O", 0.7735, 0.3703, 0.945], ["O", 0.1446, 0.1899, 0.0836], ["O", 0.7144, 0.1207, 0.0256], ["La", 0.6018, 0.2652, 0.9115], ["La", 0.361, 0.4285, 0.9248], ["La", 0.318, 0.4621, 0.3926], ["O", 0.7797, 0.7914, 0.5527], ["O", 0.7545, 0.1878, 0.774], ["O", 0.9393, 0.3426, 0.1533], ["O", 0.4404, 0.8172, 0.7697], ["La", 0.1095, 0.4765, 0.7467]]}, "run_times": ["r²SCAN and HSE06 on the channel's crystal in our DFT code (8 atoms): 8 s on 16 vCPUs (Intel Xeon).", "melt, quench and vibrations of the glass with PET-MAD, 6 runs (92 atoms): 1,346 to 2,226 s each on 4 vCPUs (AMD EPYC).", "r²SCAN relaxation of the glass in our DFT code, 6 runs (92 atoms): 296 to 988 s each on 16 vCPUs (AMD EPYC, Intel Xeon).", "levels of the glass in our DFT code, once with HSE06 and twice with dielectric-dependent PBE0, 6 runs (92 atoms): 270 to 587 s each on 16 vCPUs (AMD EPYC, Intel Xeon).", "melt and quench of the insulator on the channel with PET-MAD, 10 runs (264 atoms): 1,138 to 2,673 s each on 16 vCPUs (AMD EPYC).", "r²SCAN relaxation of the stack in our DFT code, 10 runs (360 atoms): 321 to 1,353 s each on 16 vCPUs (Intel Xeon)."]}